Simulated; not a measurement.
{"formula": "C7H7KO6S", "space_group": "P-1", "property": "phonon spectrum", "method": {"name": "harmonic phonons by finite displacements in r²SCAN+rVV10", "program": "The DFT code for the forces and phonopy 4.13 for the interpolation, with our own scripts for the force constants and sums", "known_error": "In our tests of r²SCAN on insulators without moments, the highest optical frequency at Γ, without any longitudinal shift, was typically 1.3% from the measured one (91 crystals) and the entropy at 298 K 1.2% (62), with nine in ten within about 6 and 4%, but one soft polar mode was 30% too low."}, "notes": ["The force constants are from frozen waves at 8 distinct wavevectors, on a superlattice that is at least 11 Å across.", "The LO–TO splitting is from Born charges and ε∞ found by perturbation theory with r²SCAN.", "The optical frequencies at Γ are without the shift of the longitudinal modes.", "The sums over the modes are given whether or not the crystal survives to each temperature, and leave out anharmonicity and thermal expansion.", "An instability between the calculated wavevectors could be missed, as could a weak one to a uniform strain.", "The Debye temperature is that of a Debye spectrum with the same mean frequency, and can lie far from the usual one, which rests on the sound waves.", "Wavevectors q are in the reciprocal axes of the conventional cell.", "The remaining notes are on the crystal's structure and ground state.", "The gap in r²SCAN+rVV10 is typically 20 to 30% too narrow, by our tests."], "caution": "Some of these results are doubtful; see the notes after them.", "structure": {"cell": {"a": 5.941, "b": 6.537, "c": 12.358, "alpha": 92.8, "beta": 96.39, "gamma": 106.06}, "sites": [["K", "2i", 0.1013, 0.3149, 0.1086], ["H", "2i", 0.1899, 0.8581, 0.2483], ["H", "2i", 0.3358, 0.3584, 0.4679], ["H", "2i", 0.3585, 0.8747, 0.4417], ["H", "2i", 0.4066, 0.8323, 0.7132], ["H", "2i", 0.4204, 0.7381, 0.8746], ["H", "2i", 0.5081, 0.3822, 0.6636], ["H", "2i", 0.4781, 0.0114, 0.1302], ["C", "2i", 0.0208, 0.7539, 0.4981], ["C", "2i", 0.0755, 0.8082, 0.3103], ["C", "2i", 0.1172, 0.7603, 0.6147], ["C", "2i", 0.1683, 0.2651, 0.7183], ["C", "2i", 0.1696, 0.8167, 0.4186], ["C", "2i", 0.2232, 0.3157, 0.5312], ["C", "2i", 0.3187, 0.3271, 0.6397], ["O", "2i", 0.0072, 0.2959, 0.3137], ["O", "2i", 0.1511, 0.0988, 0.9062], ["O", "2i", 0.253, 0.4832, 0.907], ["O", "2i", 0.3508, 0.8314, 0.6331], ["O", "2i", 0.4639, 0.7056, 0.1406], ["O", "2i", 0.5247, 0.85, 0.8386], ["S", "2i", 0.2867, 0.2851, 0.8578]], "relaxed_in": "r²SCAN+rVV10", "starting_structure": "a measured one from the Crystallography Open Database"}, "values": {"has_imaginary_modes": null, "highest_frequency_cm-1": 3642, "optical_frequencies_at_gamma_cm-1": [38, 42, 54, 61, 65, 76, 92, 95, 100, 110, 111, 117, 122, 134, 138, 139, 142, 149, 150, 152, 154, 157, 164, 185, 186, 208, 210, 217, 219, 223, 231, 256, 257, 299, 302, 343, 359, 379, 382, 412, 414, 471, 475, 476, 489, 514, 517, 528, 534, 553, 558, 566, 571, 618, 625, 639, 641, 644, 646, 705, 707, 713, 719, 754, 756, 778, 785, 821, 825, 865, 866, 878, 882, 995, 997, 1001, 1003, 1014, 1022, 1042, 1046, 1076, 1077, 1121, 1123, 1127, 1132, 1144, 1147, 1169, 1174, 1195, 1200, 1216, 1223, 1281, 1290, 1322, 1325, 1368, 1373, 1421, 1422, 1451, 1452, 1515, 1519, 1592, 1602, 1604, 1605, 1628, 1628, 1706, 1712, 2938, 2958, 3175, 3176, 3190, 3191, 3200, 3200, 3218, 3218, 3459, 3460, 3625, 3628], "highest_longitudinal_frequency_at_gamma_cm-1": 3641, "frequencies_at_zone_boundary_cm-1": {"q = (0, 0, 1/2)": [15, 17, 30, 31, 57, 61, 62, 76, 83, 95, 98, 99, 108, 111, 112, 121, 130, 139, 139, 141, 144, 148, 149, 152, 156, 161, 187, 191, 207, 208, 218, 221, 225, 232, 258, 261, 301, 304, 344, 356, 381, 384, 412, 414, 471, 475, 481, 486, 515, 515, 528, 536, 554, 558, 567, 571, 630, 635, 640, 641, 645, 649, 704, 708, 710, 717, 762, 764, 778, 785, 820, 825, 865, 866, 878, 882, 995, 997, 1001, 1003, 1021, 1023, 1044, 1046, 1076, 1077, 1123, 1123, 1128, 1132, 1145, 1148, 1168, 1175, 1195, 1201, 1218, 1224, 1281, 1296, 1322, 1325, 1368, 1373, 1421, 1422, 1451, 1453, 1515, 1519, 1594, 1602, 1604, 1605, 1628, 1628, 1706, 1716, 2958, 2966, 3175, 3176, 3190, 3191, 3200, 3200, 3218, 3218, 3459, 3460, 3625, 3628], "q = (0, 1/2, 0)": [27, 45, 54, 58, 67, 74, 77, 83, 97, 97, 100, 103, 106, 112, 118, 125, 126, 127, 132, 133, 139, 145, 147, 154, 157, 166, 186, 192, 205, 216, 219, 221, 228, 230, 256, 257, 299, 303, 349, 352, 382, 385, 413, 414, 472, 473, 480, 483, 519, 523, 528, 539, 556, 556, 577, 583, 616, 624, 636, 641, 645, 645, 707, 708, 715, 717, 754, 757, 783, 785, 823, 823, 866, 866, 879, 882, 996, 998, 1001, 1002, 1016, 1017, 1041, 1046, 1083, 1084, 1121, 1122, 1129, 1130, 1145, 1147, 1173, 1190, 1194, 1203, 1226, 1236, 1282, 1290, 1321, 1326, 1370, 1371, 1421, 1422, 1450, 1452, 1516, 1517, 1587, 1602, 1604, 1605, 1628, 1628, 1705, 1714, 2937, 2943, 3175, 3176, 3190, 3191, 3200, 3200, 3218, 3218, 3464, 3470, 3630, 3642], "q = (1/2, 1/2, 0)": [36, 46, 51, 52, 65, 68, 72, 76, 87, 94, 95, 98, 109, 115, 116, 117, 126, 128, 133, 134, 138, 139, 150, 155, 157, 157, 189, 192, 208, 212, 218, 218, 226, 233, 255, 255, 296, 305, 349, 350, 381, 384, 420, 422, 470, 472, 486, 488, 515, 518, 526, 534, 555, 562, 575, 581, 626, 630, 631, 641, 643, 646, 707, 707, 710, 710, 761, 767, 783, 786, 821, 822, 856, 857, 882, 885, 992, 994, 1004, 1007, 1016, 1019, 1043, 1047, 1081, 1083, 1120, 1121, 1130, 1130, 1148, 1148, 1173, 1190, 1196, 1204, 1224, 1235, 1287, 1293, 1318, 1323, 1371, 1371, 1420, 1420, 1452, 1454, 1518, 1519, 1588, 1599, 1604, 1605, 1628, 1629, 1714, 1716, 2939, 2942, 3175, 3176, 3190, 3191, 3200, 3200, 3218, 3218, 3461, 3464, 3630, 3637], "q = (1/2, 1/2, 1/2)": [36, 45, 53, 59, 65, 69, 74, 84, 88, 90, 96, 96, 109, 114, 118, 120, 124, 127, 128, 134, 135, 140, 150, 154, 154, 163, 186, 190, 209, 215, 217, 217, 227, 229, 256, 257, 299, 302, 348, 350, 382, 382, 420, 422, 472, 475, 487, 487, 514, 517, 524, 534, 558, 561, 577, 579, 616, 626, 637, 642, 643, 646, 708, 709, 714, 717, 756, 760, 783, 786, 823, 823, 856, 857, 882, 885, 992, 994, 1004, 1007, 1016, 1018, 1043, 1046, 1081, 1082, 1120, 1122, 1130, 1130, 1147, 1149, 1175, 1191, 1192, 1205, 1224, 1236, 1286, 1292, 1318, 1323, 1371, 1371, 1420, 1420, 1452, 1454, 1518, 1519, 1588, 1599, 1604, 1606, 1628, 1629, 1714, 1716, 2938, 2940, 3175, 3176, 3190, 3191, 3200, 3200, 3218, 3218, 3461, 3464, 3630, 3637], "q = (1/2, 0, 0)": [42, 49, 50, 56, 56, 63, 65, 81, 88, 90, 93, 95, 100, 114, 118, 121, 123, 124, 129, 134, 143, 148, 150, 151, 155, 162, 184, 188, 204, 208, 217, 220, 230, 230, 254, 256, 301, 301, 344, 355, 380, 386, 418, 423, 471, 471, 485, 488, 519, 520, 527, 537, 559, 562, 565, 569, 628, 631, 637, 642, 642, 643, 704, 706, 711, 711, 760, 767, 782, 786, 821, 824, 851, 860, 883, 884, 992, 993, 1004, 1006, 1018, 1019, 1044, 1047, 1076, 1077, 1118, 1123, 1127, 1132, 1147, 1148, 1168, 1183, 1195, 1200, 1221, 1241, 1289, 1295, 1318, 1323, 1370, 1372, 1418, 1422, 1453, 1453, 1517, 1521, 1590, 1600, 1604, 1606, 1629, 1629, 1714, 1719, 2942, 2947, 3175, 3176, 3191, 3191, 3200, 3200, 3217, 3218, 3461, 3464, 3625, 3628], "q = (1/2, 0, 1/2)": [43, 48, 52, 57, 61, 62, 64, 77, 93, 95, 98, 99, 105, 107, 118, 119, 122, 125, 126, 132, 141, 149, 150, 152, 152, 164, 183, 184, 205, 211, 220, 221, 221, 229, 255, 258, 298, 303, 343, 356, 381, 383, 418, 423, 472, 475, 480, 492, 520, 522, 526, 535, 559, 562, 567, 569, 617, 626, 639, 642, 643, 646, 706, 709, 713, 717, 757, 758, 782, 786, 821, 824, 851, 860, 883, 884, 992, 993, 1004, 1006, 1016, 1021, 1044, 1047, 1076, 1077, 1119, 1122, 1127, 1132, 1147, 1149, 1168, 1182, 1195, 1200, 1221, 1243, 1288, 1292, 1318, 1323, 1370, 1373, 1418, 1422, 1453, 1454, 1517, 1521, 1591, 1599, 1606, 1606, 1629, 1629, 1714, 1720, 2938, 2948, 3175, 3176, 3191, 3191, 3200, 3200, 3217, 3218, 3461, 3464, 3625, 3628], "q = (0, 1/2, 1/2)": [51, 51, 61, 66, 69, 73, 78, 80, 93, 100, 102, 104, 107, 111, 120, 121, 125, 130, 131, 131, 138, 140, 147, 148, 152, 158, 188, 194, 206, 217, 218, 220, 229, 233, 256, 259, 299, 301, 350, 351, 381, 388, 413, 414, 472, 472, 479, 483, 520, 522, 530, 536, 552, 559, 576, 582, 626, 631, 634, 640, 642, 644, 703, 708, 709, 714, 757, 766, 783, 786, 822, 822, 866, 866, 879, 882, 996, 998, 1001, 1002, 1014, 1019, 1042, 1045, 1083, 1084, 1120, 1124, 1129, 1130, 1146, 1147, 1174, 1190, 1191, 1203, 1225, 1236, 1282, 1291, 1321, 1326, 1370, 1372, 1421, 1422, 1450, 1452, 1516, 1517, 1587, 1602, 1604, 1604, 1628, 1628, 1705, 1715, 2941, 2944, 3175, 3176, 3190, 3191, 3200, 3200, 3218, 3218, 3465, 3468, 3631, 3640]}, "dispersion_cm-1": {"(ζ, 0, 0)": {"ζ = 0": [0, 0, 0, 38, 42, 54, 61, 65, 76, 92, 97, 100, 110, 111, 117, 124, 134, "…", 3218, 3460, 3462, 3625, 3628], "ζ = 1/4*": [22, 28, 46, 52, 55, 64, 66, 68, 72, 89, 91, 98, 108, 113, 119, "…", 3218, 3460, 3463, 3625, 3628], "ζ = 1/2": [42, 49, 50, 56, 56, 63, 65, 81, 88, 90, 93, 95, 100, 114, 118, "…", 3218, 3461, 3464, 3625, 3628]}, "(0, ζ, 0)": {"ζ = 0": [0, 0, 0, 38, 42, 55, 61, 65, 76, 92, 95, 100, 111, 111, 117, 122, 134, "…", 3218, 3460, 3469, 3625, 3640], "ζ = 1/4*": [16, 30, 47, 55, 60, 62, 73, 77, 80, 86, 92, 104, 108, 113, 120, "…", 3218, 3462, 3469, 3627, 3641], "ζ = 1/2": [27, 45, 55, 58, 67, 74, 77, 83, 97, 97, 100, 103, 106, 112, 118, "…", 3218, 3464, 3470, 3630, 3642]}, "(0, 0, ζ)": {"ζ = 0": [0, 0, 0, 38, 42, 54, 62, 65, 76, 92, 96, 100, 110, 111, 117, 123, 134, "…", 3218, 3459, 3460, 3625, 3628], "ζ = 1/4*": [7, 14, 25, 38, 45, 59, 61, 71, 79, 92, 97, 100, 109, 111, 115, "…", 3218, 3459, 3460, 3625, 3628], "ζ = 1/2": [15, 17, 30, 31, 57, 61, 62, 76, 83, 95, 98, 99, 108, 111, 112, "…", 3218, 3459, 3460, 3625, 3628]}}, "density_of_states": {"bin_width_cm-1": 200, "percent_of_modes": [21, 11, 11, 11, 6, 13, 7, 6, 5, 0, 0, 0, 0, 0, 2, 3, 3, 2, 2]}, "mean_frequency_cm-1": 975, "mean_frequency_by_element_cm-1": {"K": 125, "H": 1674, "C": 877, "O": 470, "S": 650}, "debye_temperature_of_the_mean_frequency_K": 1871, "widest_gap_cm-1": 1213, "branch_groups": [{"branches": 26, "range_cm-1": [0, 169], "kinetic_energy_percent": {"O": 45, "C": 24, "K": 21}}, {"branches": 8, "range_cm-1": [182, 235], "kinetic_energy_percent": {"O": 69, "C": 16}}, {"branches": 2, "range_cm-1": [254, 261], "kinetic_energy_percent": {"O": 61, "C": 25}}, {"branches": 2, "range_cm-1": [296, 307], "kinetic_energy_percent": {"O": 65, "C": 24}}, {"branches": 2, "range_cm-1": [343, 359], "kinetic_energy_percent": {"C": 56, "O": 34}}, {"branches": 2, "range_cm-1": [379, 388], "kinetic_energy_percent": {"O": 55, "C": 35}}, {"branches": 2, "range_cm-1": [412, 423], "kinetic_energy_percent": {"C": 71, "H": 28}}, {"branches": 4, "range_cm-1": [470, 492], "kinetic_energy_percent": {"O": 46, "C": 41, "H": 11}}, {"branches": 4, "range_cm-1": [514, 543], "kinetic_energy_percent": {"H": 36, "O": 36, "C": 25}}, {"branches": 4, "range_cm-1": [552, 583], "kinetic_energy_percent": {"O": 50, "H": 20, "C": 17, "S": 13}}, {"branches": 6, "range_cm-1": [615, 649], "kinetic_energy_percent": {"C": 38, "H": 31, "O": 19, "S": 12}}, {"branches": 4, "range_cm-1": [703, 719], "kinetic_energy_percent": {"C": 55, "O": 20, "H": 19}}, {"branches": 2, "range_cm-1": [754, 768], "kinetic_energy_percent": {"H": 80, "C": 11}}, {"branches": 2, "range_cm-1": [778, 786], "kinetic_energy_percent": {"C": 72, "H": 22}}, {"branches": 2, "range_cm-1": [820, 825], "kinetic_energy_percent": {"C": 56, "O": 30, "H": 13}}, {"branches": 2, "range_cm-1": [851, 867], "kinetic_energy_percent": {"H": 72, "C": 27}}, {"branches": 2, "range_cm-1": [878, 885], "kinetic_energy_percent": {"H": 56, "C": 43}}, {"branches": 4, "range_cm-1": [992, 1007], "kinetic_energy_percent": {"H": 73, "C": 27}}, {"branches": 2, "range_cm-1": [1014, 1023], "kinetic_energy_percent": {"O": 53, "C": 34}}, {"branches": 2, "range_cm-1": [1041, 1048], "kinetic_energy_percent": {"C": 46, "H": 26, "O": 24}}, {"branches": 2, "range_cm-1": [1076, 1088], "kinetic_energy_percent": {"H": 92}}, {"branches": 4, "range_cm-1": [1118, 1133], "kinetic_energy_percent": {"C": 50, "H": 41}}, {"branches": 2, "range_cm-1": [1144, 1149], "kinetic_energy_percent": {"C": 52, "H": 25, "O": 20}}, {"branches": 4, "range_cm-1": [1168, 1205], "kinetic_energy_percent": {"H": 43, "O": 27, "S": 20}}, {"branches": 2, "range_cm-1": [1216, 1243], "kinetic_energy_percent": {"O": 54, "S": 42}}, {"branches": 2, "range_cm-1": [1281, 1309], "kinetic_energy_percent": {"C": 49, "H": 31, "O": 19}}, {"branches": 2, "range_cm-1": [1318, 1326], "kinetic_energy_percent": {"H": 73, "C": 25}}, {"branches": 2, "range_cm-1": [1368, 1373], "kinetic_energy_percent": {"C": 97}}, {"branches": 2, "range_cm-1": [1418, 1424], "kinetic_energy_percent": {"C": 70, "H": 29}}, {"branches": 2, "range_cm-1": [1450, 1454], "kinetic_energy_percent": {"H": 59, "C": 33}}, {"branches": 2, "range_cm-1": [1515, 1521], "kinetic_energy_percent": {"C": 61, "H": 38}}, {"branches": 4, "range_cm-1": [1587, 1606], "kinetic_energy_percent": {"H": 49, "C": 46}}, {"branches": 2, "range_cm-1": [1628, 1629], "kinetic_energy_percent": {"C": 90, "H": 10}}, {"branches": 2, "range_cm-1": [1705, 1724], "kinetic_energy_percent": {"C": 65, "O": 30}}, {"branches": 2, "range_cm-1": [2937, 2971], "kinetic_energy_percent": {"H": 93}}, {"branches": 2, "range_cm-1": [3175, 3176], "kinetic_energy_percent": {"H": 92}}, {"branches": 2, "range_cm-1": [3190, 3191], "kinetic_energy_percent": {"H": 92}}, {"branches": 2, "range_cm-1": [3200, 3200], "kinetic_energy_percent": {"H": 92}}, {"branches": 2, "range_cm-1": [3217, 3218], "kinetic_energy_percent": {"H": 92}}, {"branches": 2, "range_cm-1": [3459, 3470], "kinetic_energy_percent": {"H": 95}}, {"branches": 2, "range_cm-1": [3625, 3642], "kinetic_energy_percent": {"H": 94}}], "zero_point_energy_meV_per_atom": 181.4, "vibrational_free_energy_meV_per_atom": {"50 K": 181, "100 K": 180, "200 K": 173, "298 K": 161, "600 K": 105, "1000 K": -10}, "vibrational_entropy_J_per_K_mol_atoms": {"50 K": 1.6, "100 K": 4.3, "200 K": 9.0, "298 K": 12.9, "600 K": 22.8, "1000 K": 32.4}, "isochoric_heat_capacity_J_per_K_mol_atoms": {"50 K": 2.7, "100 K": 5.2, "200 K": 8.5, "298 K": 11.3, "600 K": 17.0, "1000 K": 20.4}, "isochoric_specific_heat_at_298_K_J_per_g_K": 0.959, "mean_on_site_force_constant_N_per_m": {"K": 42, "H": 240, "C": 792, "O": 441, "S": 1173}, "rms_displacement_along_one_axis_at_298_K_Å": null, "rms_displacement_along_one_axis_at_0_K_Å": null, "rms_displacement_by_axis_at_298_K_Å": null}, "ground_state": {"method": "r²SCAN+rVV10", "program": "dft", "energy_above_hull_meV_per_atom": 145, "magnetic_order": "none"}, "notes_on_the_results": {"notes": ["No mode is imaginary at the wavevectors that were calculated. Between them the interpolation dips to 13i cm⁻¹ in a few modes, which is probably its own error. Calculated directly at q = (−1/6, 1/6, 1/6), where it gave 11i, the lowest mode is 18 cm⁻¹.", "The mode of 15 cm⁻¹ at q = (0, 0, 1/2) is within the calculation's noise of zero, and so might be imaginary.", "The zone's boundary is listed only where a wave doubles the cell. The softest mode there has 45% of its kinetic energy on O, 25% on K and 18% on S, and moves the atoms mostly along b.", "The displacements are unsettled and may be far off, and the sums at 50 to 200 K are less sure than the rest, since they rest on the longest waves, which the interpolation makes too soft.", "The dispersion's lines are in the reciprocal axes of the conventional cell, and run from Γ up to the wave that doubles the primitive cell. A point with * is interpolated, which is least sure for the lowest branches, and can make a real mode imaginary. At ζ = 0 the longitudinal modes have their shift for that direction. Here the interpolation may well make the lowest modes too soft. Only the lowest and the highest modes are listed, and … stands for the rest.", "The remaining notes are on the crystal's structure and ground state.", "Its volume ends 6% smaller than in the measured structure from which it began."]}, "run_times": {"this_property": ["r²SCAN+rVV10 single point, 663 runs: from 7 s (44 atoms, 32 k-points) to 3.1 min (264 atoms, 6 k-points) on 16 vCPUs, summing to 5.4 h.", "r²SCAN DFPT permittivity and Born charges with their ground state (44 atoms, 24 k-points, further k-points of its own for the field's response): 17 s on 16 vCPUs (AMD EPYC).", "phonopy, phonon spectrum and thermal properties from given force constants (44 atoms): 29 s on 4 vCPUs (AMD EPYC).", "phonopy, phonon density of states from given force constants (44 atoms): 9 s on 4 vCPUs (AMD EPYC).", "phonopy, phonon dispersion from given force constants (44 atoms): 3 s on 4 vCPUs (AMD EPYC).", "Together these used 87 vCPU-hours."]}}